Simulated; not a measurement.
{"formula": "Cu2AgZn2Al2", "space_group": "C2/m", "property": "relaxed structure and formation energy", "method": {"name": "r²SCAN", "program": "dft", "known_error": "On alloys and other crystals with few anions or none in our tests, it missed measured formation enthalpies by 0.05 eV per atom and volumes by 1.5% on average. Its competing phases and elements may have used any of our builds. Put on one zero, their energies agreed within 0.13 meV per atom in nine of ten, but about one magnetic run in fifty ended in another state."}, "notes": ["A learned potential took the relaxation's first steps, and DFT finished it. No distortion of lower symmetry was looked for, except any that an order of spins or orbitals brings, so the crystal may be unstable against one.", "The hull is built from a list of measured and predicted phases of these elements, in the same method. Most of those were relaxed by a learned potential and then loosely by DFT, which in a few left the potential's cell as it was.", "In our tests the cohesive energies of 22 transition metals missed by 0.4 eV per atom on average, and a compound carries its elements' errors in proportion.", "The states at the Fermi level are averaged over about 0.1 eV.", "The formation energy is relative to fcc Cu, fcc Ag, hcp Zn and fcc Al.", "Our list of phases has no other structure of this formula, so none was compared."], "values": {"formation_energy_eV_per_atom": -0.046, "energy_above_hull_meV_per_atom": 112, "cohesive_energy_eV_per_atom": 3.02, "band_gap_eV": 0.0, "states_at_fermi_level_per_eV_per_atom": 0.28, "unenhanced_sommerfeld_coefficient_mJ_per_K2_per_mol_of_atoms": 0.66, "density_g_per_cm3": 7.13, "volume_Å3_per_atom": 13.97, "magnetic_order": "none", "dimensions_of_bonding": 3, "is_polar": false, "nearest_neighbours_Å": {"Zn–Zn": 2.56, "Cu–Zn": 2.57, "Cu–Al": 2.6, "Ag–Al": 2.74}, "neighbours": {"Cu": "5 Zn (2 at 2.57, 1 at 2.61 and 2 at 2.72 Å), 3 Al (2 at 2.60 and 1 at 2.61 Å), 3 Cu (2 at 2.66 and 1 at 2.71 Å) and 1 Ag at 2.81 Å [cuboctahedron]", "Ag": "6 Al (2 at 2.74 and 4 at 2.75 Å), 4 Zn at 2.77 Å and 2 Cu at 2.81 Å [cuboctahedron]", "Zn": "1 Zn at 2.56 Å, 5 Cu (2 at 2.57, 1 at 2.61 and 2 at 2.72 Å), 4 Al (2 at 2.69, 1 at 2.70 and 1 at 3.00 Å) and 2 Ag at 2.77 Å [cuboctahedron]", "Al": "3 Cu (2 at 2.60 and 1 at 2.61 Å), 4 Zn (2 at 2.69, 1 at 2.70 and 1 at 3.00 Å), 3 Ag (1 at 2.74 and 2 at 2.75 Å) and 2 Al at 2.86 Å [cuboctahedron]"}, "shortest_distances_of_other_pairs_Å": {"Ag–Ag": 3.76}, "lowest_mixture_of_other_formulas": [{"formula": "Cu2ZnAl2", "space_group": "P-3m1", "share_of_atoms": 0.595, "formation_energy_eV_per_atom": -0.2, "structure_is_from": "our own calculations"}, {"formula": "Ag6Zn7", "space_group": "R-3m", "share_of_atoms": 0.309, "formation_energy_eV_per_atom": -0.052, "structure_is_from": "Alexandria"}, {"formula": "CuAl", "space_group": "C2/m", "share_of_atoms": 0.095, "formation_energy_eV_per_atom": -0.238, "structure_is_from": "the Materials Project"}], "energy_above_that_mixture_meV_per_atom": 112}, "structure": {"cell": {"a": 8.587, "b": 3.757, "c": 6.095, "beta": 95.97}, "sites": [["Cu", "4i", 0.1459, 0, 0.4346], ["Ag", "2a", 0, 0, 0], ["Zn", "4i", 0.4264, 0, 0.306], ["Al", "4i", 0.2855, 0, 0.8352]], "relaxed_in": "r²SCAN", "before_relaxation": {"source": "a calculated one from the Alexandria database", "space_group": "C2/m", "cell": {"a": 8.683, "b": 3.85, "c": 6.137, "beta": 94.71}, "sites": [["Cu", "4i", 0.1457, 0, 0.4335], ["Ag", "2a", 0, 0, 0], ["Zn", "4i", 0.4253, 0, 0.3063], ["Al", "4i", 0.2858, 0, 0.8341]]}}, "notes_on_the_results": {"notes": ["No lower state came from starting with parallel spins."]}, "run_times": {"relaxation_and_ground_state": ["The learned potential PET-MAD, first guess at the structure, which DFT may not use (7 atoms): 10 s on 4 vCPUs (AMD EPYC).", "r²SCAN single point, 4 runs (7 atoms): from 12 s (360 k-points, light settings) to 21 s (360 k-points, spin-polarised, light settings) on 4 vCPUs (Intel Xeon), summing to 67 s.", "r²SCAN single point (7 atoms, 960 k-points): 11 s on 16 vCPUs (Intel Xeon).", "r²SCAN relaxation, 2 runs (7 atoms): 10 s (400 k-points, 6 steps) and 20 s (960 k-points, 5 steps) on 16 vCPUs (Intel Xeon).", "r²SCAN single point with band energies (7 atoms, 576 k-points, bands at 598 k-points): 14 s on 16 vCPUs (Intel Xeon).", "Together these used 20 vCPU-minutes."]}}